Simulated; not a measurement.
{"formula": "Pb2PdBr6", "space_group": "P2_1/c", "property": "Bader charges", "method": {"name": "r²SCAN+rVV10, with Bader's analysis of the density", "program": "our DFT code", "known_error": "In our tests on over 100 crystals, our DFT code's and VASP's mean charges of an element differed by 0.01 e in the median, and by about 0.3 e at most, in perchlorates, where our DFT code's match a calculation with all the electrons."}, "notes": ["Sites are numbered by element in the order of the structure's list, and are given only where an element's atoms differ by 0.05 e or more.", "A Bader charge is not an oxidation state: in a salt it's usually smaller, and in an alloy it also counts how the atoms share the space.", "Our own script averages the atoms' charges, and gives any maximum of the density on a bond between two like atoms of a non-metal or metalloid to those atoms.", "The values leave out spin–orbit coupling.", "The remaining notes are on the crystal's structure and ground state.", "In our tests on compounds of Rh, Ir, Pd, Pt or Au with oxygen or a halogen, the gap in r²SCAN+rVV10 was typically 30 to 50% narrower than HSE06's, which may itself be too wide."], "structure": {"cell": {"a": 9.493, "b": 6.612, "c": 8.338, "beta": 90.5}, "sites": [["Pb", "4e", 0.2771, 0.0459, 0.6174], ["Pd", "2a", 0, 0, 0], ["Br", "4e", 0.0537, 0.193, 0.3453], ["Br", "4e", 0.2452, 0.6156, 0.4737], ["Br", "4e", 0.4418, 0.1466, 0.327]], "relaxed_in": "r²SCAN+rVV10", "starting_structure": "a calculated one from the Materials Project"}, "values": {"mean_charges_e": {"Pb": 1.24, "Pd": 0.47, "Br": -0.49}, "charges_of_unlike_sites_e": {"Br1": -0.45, "Br2": -0.43, "Br3": -0.59}, "mean_basin_volumes_Å3": {"Pb": 24.1, "Pd": 17.8, "Br": 32.6}}, "ground_state": {"method": "r²SCAN+rVV10", "program": "our DFT code", "energy_above_hull_meV_per_atom": 1, "magnetic_order": "none"}, "run_times": {"this_property": ["Our DFT code, r²SCAN+rVV10 single point with Bader charges (18 atoms, 72 k-points): 18 s on 16 vCPUs (AMD EPYC)."]}}